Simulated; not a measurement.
{"formula": "Na3Ca2PuO6", "space_group": "C2/m", "property": "relaxed structure and formation energy", "method": {"name": "r²SCAN+U (U = 1 eV on Pu)", "program": "dft", "known_error": "On 18 oxides and halides of Np and Pu in our tests, each left out of the fit of its elements' energies, it missed measured formation enthalpies by 0.04 eV per atom on average, but, partly against estimated enthalpies, it put some halides 0.05 to 0.27 too low."}, "notes": ["A learned potential took the relaxation's first steps, and DFT finished it. No distortion of lower symmetry was looked for, except any that an order of spins or orbitals brings, so the crystal may be unstable against one.", "The values with spin–orbit coupling rest on a further run, with no atom moved and the spins started along c. All the others leave it out.", "The hull is built from a list of measured and predicted phases of these elements, in the same method. Most of those were relaxed by a learned potential and then loosely by DFT, which in a few left the potential's cell as it was.", "The energies of the metals with a U, and of O₂, F₂ and Cl₂, each have a shift that is fitted to measured formation enthalpies.", "The density takes Pu's mass number as 244.", "A label such as Na1 counts that element's sites, in the structure's order.", "The formation energy is relative to bcc Na, fcc Ca, Pu's fitted energy and O₂'s fitted energy.", "Our list of phases has no other structure of this formula, so none was compared.", "The moments on plutonium are the spins alone, without the orbital moment, which opposes the spin and is usually as large or larger. The real moments on plutonium, and their order, may be quite different, or they may vanish.", "Plutonium has no stable isotope, so this crystal is radioactive.", "The formation energy isn't corrected for spin–orbit coupling.", "In our tests on NpO₂ and PuO₂, the gap in r²SCAN+U was 0.9 to 1.4 eV too narrow (against the measured gaps in McCleskey et al., J. Appl. Phys. 113, 013515, 2013).", "r²SCAN+U can choose the wrong magnetic order, or give one to a crystal that really has none."], "caution": "Some of these results are doubtful; see the notes after them.", "values": {"formation_energy_eV_per_atom": -2.727, "energy_above_hull_meV_per_atom": 0, "band_gap_eV": 1.96, "gap_is_direct": true, "least_direct_gap_eV": 1.96, "density_g_per_cm3": 4.95, "volume_Å3_per_atom": 13.68, "magnetic_order": "ferromagnetic", "kind_of_order_is_decided_in_this_method": false, "net_moment_μB_per_formula_unit": 3.0, "band_gap_with_spin_orbit_eV": 1.95, "dimensions_of_bonding": 3, "is_polar": false, "nearest_neighbours_Å": {"Pu–O": 2.14, "Ca–O": 2.35, "Na–O": 2.44}, "neighbours": {"Na1": "6 O (4 at 2.44 and 2 at 2.65 Å) [NaO₆ octahedron, angles 80 to 100°]", "Na2": "6 O (2 at 2.44, 2 at 2.47 and 2 at 2.60 Å) [NaO₆ octahedron, angles 79 to 96°]", "Ca": "6 O (2 at 2.35, 2 at 2.36 and 2 at 2.37 Å) [CaO₆ octahedron, angles 78 to 97°]", "Pu": "6 O (2 at 2.14 and 4 at 2.17 Å) [PuO₆ octahedron]", "O1": "1 Pu at 2.14 Å, 2 Ca at 2.35 Å and 3 Na (2 at 2.47 and 1 at 2.65 Å)", "O2": "1 Pu at 2.17 Å, 2 Ca at 2.36 and 2.37 Å and 3 Na (2 at 2.44 and 1 at 2.60 Å)"}, "shortest_distances_of_other_pairs_Å": {"Na–Ca": 3.36, "Na–Pu": 3.36, "Na–Na": 3.38, "Ca–Pu": 3.4, "Ca–Ca": 3.4}, "lowest_mixture_of_other_formulas": [{"formula": "Na3PuO4", "space_group": "Fmmm", "share_of_atoms": 0.667, "formation_energy_eV_per_atom": -2.429}, {"formula": "CaO", "space_group": "Fm-3m", "share_of_atoms": 0.333, "formation_energy_eV_per_atom": -3.293, "structure_is_from": "the Materials Project"}], "energy_above_that_mixture_meV_per_atom": -10}, "structure": {"cell": {"a": 5.887, "b": 10.195, "c": 5.816, "beta": 109.89}, "sites": [["Na", "2a", 0, 0, 0], ["Na", "4g", 0, 0.3319, 0], ["Ca", "4h", 0, 0.1669, 0.5], ["Pu", "2d", 0, 0.5, 0.5], ["O", "4i", 0.2649, 0, 0.7122], ["O", "8j", 0.2267, 0.3459, 0.7182]], "relaxed_in": "r²SCAN+U (U = 1 eV on Pu)", "before_relaxation": {"source": "a calculated one from the Alexandria database", "space_group": "C2/m", "cell": {"a": 5.928, "b": 10.275, "c": 5.898, "beta": 109.78}, "sites": [["Na", "2a", 0, 0, 0], ["Na", "4g", 0, 0.3338, 0], ["Ca", "4h", 0, 0.1671, 0.5], ["Pu", "2d", 0, 0.5, 0.5], ["O", "4i", 0.2661, 0, 0.7094], ["O", "8j", 0.2254, 0.3467, 0.7163]]}}, "notes_on_the_results": {"notes": ["Another state ties with parallel spins, which are shown by convention.", "The lowest orders that were compared lie within 1 meV per magnetic atom of each other, so in this method the crystal would order only below about 10 K, if at all, unless other pairs of spins couple more strongly.", "Through its 6 O, each Na shares edges with 6 Na, 4 Ca and 2 Pu, and corners with 4 Ca and 2 Pu. Through its 6 O, Ca shares edges with 6 Na, 3 Ca and 3 Pu, and corners with 6 Na. Through its 6 O, Pu shares edges with 6 Na and 6 Ca, and corners with 6 Na.", "The relaxed crystal is itself among the listed phases, one from Alexandria.", "The magnetic order is undecided, since the lowest states are too close to rank with confidence.", "Occupations of the f shells' natural orbitals, out of 1 for each spin, with U = 1 eV on Pu: Pu, majority 0.99 × 3, 0.33, 0.31, 0.30, 0.00 and minority 0.22, 0.20, 0.19, 0.08, 0.07 × 2, 0.00. These 5f orbitals are found without spin–orbit coupling, which would mix them, so the real states are combinations of them.", "The electrons with a U may settle in several states, and this is the lowest that a search found in this cell.", "The band gap is direct, at the zone-boundary point k = (0, 1, 0.5). Both edges of the gap belong to the majority spin. The valence bands are as high at the zone-boundary point k = (0, 1, 0), to within 0.01 eV. The conduction bands are as low at the zone-boundary point k = (0.5, 0.5, −0.5), to within 0.01 eV. Here k is in the reciprocal axes of the conventional cell."]}, "run_times": {"relaxation_and_ground_state": ["The learned potential PET-OMat, first guess at the structure, which DFT may not use (12 atoms): 7 s on 4 vCPUs (AMD EPYC).", "r²SCAN+U single point, 9 runs: from 7 s (12 atoms, 36 k-points, spin-polarised, light settings) to 86 s (24 atoms, 32 k-points, spin-polarised, light settings) on 4 vCPUs, summing to 7.6 min.", "r²SCAN+U single point, 6 runs (spin-polarised): from 13 s (24 atoms, 32 k-points, light settings) to 93 s (24 atoms, 144 k-points) on 16 vCPUs, summing to 3.3 min.", "r²SCAN+U search for the lowest filling of the orbitals, 2 runs (12 atoms, 3×3×3 k-mesh, spin-polarised, light settings): 23 s to 3.0 min each on 4 vCPUs (Intel Xeon).", "r²SCAN+U relaxation (12 atoms, 4×4×4 k-mesh, spin-polarised, 7 steps): 40 s on 16 vCPUs (AMD EPYC).", "r²SCAN+U single point with band energies, 2 runs (12 atoms, 288 k-points, spin-polarised): 47 s (bands at 94 k-points) and 75 s (bands at 39 k-points) on 16 vCPUs (Intel Xeon).", "r²SCAN+U single point with band energies (12 atoms, 36 k-points, bands at 15 k-points, spin-polarised): 94 s on 4 vCPUs (Intel Xeon).", "r²SCAN+U+SOC single point with band energies (12 atoms, 36 k-points, bands at 15 k-points): 28 s on 16 vCPUs (AMD EPYC).", "Together these used 2.6 vCPU-hours."]}}